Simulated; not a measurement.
{"formula": "PbCu(SO4)(OH)2", "space_group": "P2_1/m", "property": "orbital make-up of the electronic states", "method": {"name": "r²SCAN+U+rVV10 (U = 3 eV on Cu), with Löwdin's projections of the states", "program": "our DFT code", "known_error": "In our tests on eleven compounds of Cr to Ni, VASP's U, which acts on other orbitals than our DFT code's, gave the d states 1 to 9 points more of the valence edge, in one made the lowest empty state another band's, and moved the d states' centre up by up to 0.4 eV and the anion's p down by up to 0.6 in the five where those were compared, while another choice of orbitals often changes a share by 10 to 60% of itself."}, "notes": ["Our DFT code projects the states on free atoms' orbitals, made orthogonal by Löwdin's method, and our own script averages over energy, so counts and shares are approximate.", "A shell's centre is the mean energy of the middle 80% of its filled states, over all its element's atoms, and its marks are the means around their 10% and 90% points. Its count includes its share of the bonds, so a formally empty shell has one too.", "What a shell has below the lowest energy that is counted, as in the 2s bands of N, O and F, is left out, so its count can be short.", "Energies are from the valence-band top, and states are counted down to −12 eV, or −17 for Pb 6s. A shell may have gaps between its marks, so its centre is a mean and needn't be a level. Weight in a distant band can pull a mark far out, and the centre too.", "The U lowers the filled states of the shell that it acts on and raises the empty ones, so these figures depend on its size.", "The shares of the highest filled and the lowest empty state are means over any states that are degenerate with them. Those within 0.3 eV can differ, since a flatter band nearby can outweigh that state.", "The rest of the states lies in shells that aren't named, such as most elements' outer s, or in no orbital, as between the atoms. Most metals' empty p shells aren't projected on, so their neighbours' counts and shares take in part of that weight.", "These states are calculated without spin–orbit coupling, which would split Pb 6p.", "The remaining notes are on the crystal's structure and ground state.", "In our tests on ten oxides and oxychlorides of divalent Cu, the gap in r²SCAN with a U missed measured ones by 0.4 eV on average, and was from 1.0 too narrow to 0.4 too wide.", "r²SCAN+U+rVV10 can choose the wrong magnetic order, or give one to a crystal that really has none.", "Where Cu is beyond divalent, the gap and the moments can be false: r²SCAN with a U gave both to LaCuO₃, whose films are paramagnetic metals (Wang et al., arXiv:2504.07369, 2025)."], "caution": "The crystal's structure or ground state is in some doubt; see the notes after the results.", "structure": {"cell": {"a": 4.636, "b": 5.602, "c": 9.773, "beta": 105.42}, "sites": [["Pb", "2e", 0.0116, 0.25, 0.3429], ["Cu", "2a", 0, 0, 0], ["H", "2e", 0.2462, 0.25, 0.8632], ["H", "2e", 0.6024, 0.25, 0.0546], ["S", "2e", 0.544, 0.25, 0.6686], ["O", "2e", 0.2218, 0.25, 0.6669], ["O", "2e", 0.2549, 0.25, 0.9639], ["O", "2e", 0.576, 0.25, 0.523], ["O", "2e", 0.8251, 0.25, 0.0947], ["O", "4f", 0.3151, 0.5329, 0.2526]], "relaxed_in": "r²SCAN+U+rVV10 (U = 3 eV on Cu)", "starting_structure": "a measured one from the Crystallography Open Database"}, "values": {"filled_shells": {"Pb 6s": {"electrons_per_atom": 1.9, "centre_eV": -5.97, "lower_mark_eV": -9.0, "upper_mark_eV": -1.7}, "Pb 6p": {"electrons_per_atom": 0.9, "centre_eV": -4.62, "lower_mark_eV": -8.8, "upper_mark_eV": -1.6}, "Cu 3d": {"electrons_per_atom": 9.2, "centre_eV": -3.44, "lower_mark_eV": -5.9, "upper_mark_eV": -1.6}, "H 1s": {"electrons_per_atom": 0.3, "centre_eV": -6.79, "lower_mark_eV": -8.1, "upper_mark_eV": -4.0}, "S 3p": {"electrons_per_atom": 1.2, "centre_eV": -7.17, "lower_mark_eV": -8.1, "upper_mark_eV": -5.1}, "O 2p": {"electrons_per_atom": 4.9, "centre_eV": -3.99, "lower_mark_eV": -7.7, "upper_mark_eV": -1.5}}, "shares_within_0.3_eV_of_the_valence_band_top_percent": {"O 2p": 76, "Cu 3d": 22, "the rest": 1}, "shares_within_0.3_eV_of_the_conduction_band_bottom_percent": {"Cu 3d": 67, "O 2p": 23, "Pb 6p": 3, "the rest": 6}, "shares_of_the_highest_filled_state_percent": {"O 2p": 77, "Cu 3d": 22, "the rest": 1}, "shares_of_the_lowest_empty_state_percent": {"Cu 3d": 69, "O 2p": 20, "Pb 6p": 3, "H 1s": 1, "the rest": 6}, "other_spins_edge_below_the_valence_band_top_eV": 0.95, "other_spins_edge_above_the_conduction_band_bottom_eV": 1.5, "top_and_bottom_have_opposite_spins": true}, "ground_state": {"method": "r²SCAN+U+rVV10", "program": "our DFT code", "energy_above_hull_meV_per_atom": 0, "magnetic_order": "ferromagnetic", "kind_of_order_is_decided_in_this_method": false}, "notes_on_the_results": {"notes": ["The remaining notes are on the crystal's structure and ground state.", "The magnetic order is undecided, since the lowest states are too close to rank with confidence.", "The gap depends on the order: in r²SCAN+U+rVV10 and on the same k-points, another state, with opposed spins and no net moment, has a gap that is 0.18 eV wider.", "The electrons with a U may settle in several states, and this is the lowest that a search found in this cell."]}, "run_times": {"this_property": ["Our DFT code, r²SCAN+U+rVV10 single point with density of states (22 atoms, 90 k-points, 720-point k-mesh for the density of states, spin-polarised): 88 s on 16 vCPUs (AMD EPYC)."]}}